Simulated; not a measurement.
{"formula": "SrCeCuSeS2", "space_group": "Cmcm", "property": "refractive index and optical absorption", "method": {"name": "r²SCAN by independent particles, moved to HSE06's gap, without excitons, local fields, phonons or spin–orbit coupling", "program": "dft", "known_error": "We have no test on magnets, and in our tests on 54 other crystals with direct gaps over 1.2 eV, it missed the refractive index measured below the gap by 3% on average."}, "notes": ["Spin–orbit coupling, which is left out, splits a partly filled f shell, and may change the gap and this spectrum markedly.", "The onsets share the error of HSE06's gap. We have no test on such magnets, and in our tests on 44 magnetic insulators of 3d metals HSE06 missed the measured gap by 0.7 eV on average.", "The remaining notes are on the crystal's structure and ground state.", "r²SCAN leaves the 4f electron of trivalent Ce at the Fermi level, which can make an insulator a metal. A partly filled 4f shell has several states in r²SCAN, and a calculation can end in one that is up to 0.1 eV per atom above the lowest.", "Beside the open 4f shell of trivalent Ce, Eu or Yb, the gap in r²SCAN usually opens at the 4f levels, and was 4 to 8 times too narrow in our tests on five oxides.", "r²SCAN can choose the wrong magnetic order, or give one to a crystal that really has none."], "caution": "Some of these results are doubtful; see the notes after them.", "values": {"refractive_index_at_long_wavelengths": 2.28, "electronic_permittivity": 5.2, "refractive_index_at_589_nm": 2.37, "refractive_index_at_589_nm_by_polarisation": {"along a": 2.41, "along b": 2.3, "along c": 2.42}, "birefringence_at_long_wavelengths": 0.093, "birefringence_at_589_nm": 0.118, "abbe_number": null, "onset_of_direct_absorption_at_1_per_μm_eV": 2.83, "onset_above_band_gap_eV": 0.55, "onset_of_direct_absorption_at_10_per_μm_eV": 4.07, "direct_absorption_at_589_nm_per_μm": 0, "efficiency_of_an_ideal_solar_cell_0.5_μm_thick_by_direct_absorption_percent": 4.2}, "structure": {"cell": {"a": 4.073, "b": 13.252, "c": 11.028}, "sites": [["Sr", "4c", 0, 0.2379, 0.25], ["Ce", "4a", 0, 0, 0], ["Cu", "4c", 0, 0.527, 0.25], ["Se", "4c", 0, 0.9157, 0.25], ["S", "8f", 0, 0.3664, 0.5836]], "relaxed_in": "r²SCAN", "starting_structure": "a calculated one from the Open Quantum Materials Database"}, "ground_state": {"method": "r²SCAN", "program": "dft", "energy_above_hull_meV_per_atom": 14, "magnetic_order": "antiferromagnetic", "kind_of_order_is_decided_in_this_method": false}, "notes_on_the_results": {"notes": ["Every transition is moved up by 1.72 eV, which makes the least direct gap 2.40 eV, as in HSE06. The band gap in HSE06 is 2.28 eV, and without phonons nothing is absorbed between the two.", "The transition across r²SCAN's least direct gap is forbidden or nearly so: its Kane energy 2|p|²/m is under 0.01 eV. The first transition at that point whose mean Kane energy is 1 eV or more lies 2.60 eV higher.", "Direct absorption that is under 1 per μm, but can still matter in a thick piece, begins at the least direct gap of 2.40 eV.", "Some polarisation reaches 1 per μm at 2.80 eV, and each has done so by 3.53 eV. But they don't all reach it at once until 3.91 eV. By axis, it is first reached at 2.83 eV along a, 3.51 eV along b and 2.80 eV along c.", "Up to 9 eV, the mean ε₂, smoothed by 0.1 eV, has peaks of 1.9 at 4.3 eV and 8.5 at 5.7 eV.", "The mean index rises by 0.0800 from 656 to 486 nm, for an Abbe number of 17.2, which doesn't count, since the crystal absorbs at or near those wavelengths.", "Sunlight (AM1.5G) offers 9.2 mA/cm² above the band gap of 2.28 eV, of which a film 500 nm thick on a mirror, with no reflection at its front, absorbs 2.4 by direct transitions. With only the radiative loss of a perfect absorber with that gap, a film's efficiency would be 4.2%. That is as uncertain as the absorption near the edge.", "The shift exceeds the gap that it corrects, so the strength of the absorption near the edge is uncertain. Where that absorption is strong, the index is uncertain too, even at long wavelengths. In a magnet one shift for all transitions is crude, and those within an ion's own shell, which colour many such crystals, are missing. r²SCAN misplaces the f levels of Ce, so the transitions from or to them are unreliable.", "The remaining notes are on the crystal's structure and ground state.", "The magnetic order is undecided, since the states that were compared may fill their orbitals differently."]}, "run_times": {"this_property": ["HSE06 single point with band energies, with its SCF unconverged (24 atoms, 12 k-points, bands at 7 k-points, spin-polarised): 92 s on 16 vCPUs (AMD EPYC).", "HSE06 single point with band energies (24 atoms, 12 k-points, bands at 7 k-points, spin-polarised): 32 min on 16 vCPUs (Intel Xeon).", "r²SCAN single point with independent-particle optics, with its SCF unconverged (24 atoms, 72 k-points, 177 empty bands, spin-polarised): 5.0 min on 16 vCPUs (Intel Xeon).", "r²SCAN single point with independent-particle optics, 2 runs (24 atoms, 72 k-points, spin-polarised): 5.7 min (1 k-point for the optics, 104 empty bands) and 99 min (177 empty bands, k·p interpolation between the k-points) on 16 vCPUs.", "Together these used 38 vCPU-hours."]}}